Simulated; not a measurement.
{"formula": "K6H3ClF2", "space_group": "C2/m", "property": "relaxed structure and formation energy", "method": {"name": "r²SCAN", "program": "dft", "known_error": "On compounds other than oxides and halides in our tests, it missed measured formation enthalpies by 0.06 eV per atom and volumes by 1.6% on average. Its competing phases and elements may have used any of our builds. Put on one zero, their energies agreed within 0.13 meV per atom in nine of ten, but about one magnetic run in fifty ended in another state."}, "notes": ["A learned potential took the relaxation's first steps, and DFT finished it. No distortion of lower symmetry was looked for, except any that an order of spins or orbitals brings, so the crystal may be unstable against one.", "The hull is built from a list of measured and predicted phases of these elements, in the same method. Most of those were relaxed by a learned potential and then loosely by DFT, which in a few left the potential's cell as it was.", "The formation energy leaves out zero-point energy, which matters with so much hydrogen.", "A label such as K1 counts that element's sites, in the structure's order.", "The formation energy is relative to bcc K, H₂ molecules, Cl₂ molecules and F₂ molecules.", "Our list of phases has no other structure of this formula, so none was compared.", "The gap in r²SCAN is typically 20 to 30% too narrow, by our tests."], "values": {"formation_energy_eV_per_atom": -1.464, "energy_above_hull_meV_per_atom": 31, "cohesive_energy_eV_per_atom": 2.73, "band_gap_eV": 3.99, "gap_is_direct": false, "least_direct_gap_eV": 4.27, "density_g_per_cm3": 1.88, "volume_Å3_per_atom": 22.86, "magnetic_order": "none", "dimensions_of_bonding": 3, "is_polar": false, "nearest_neighbours_Å": {"K–H": 2.69, "K–F": 2.7, "K–Cl": 2.98}, "neighbours": {"K1": "3 F (1 at 2.70 and 2 at 2.73 Å) and 3 H (2 at 2.86 and 1 at 2.92 Å) [KF₃H₃ octahedron, uneven bonds, angles 87 to 94°]", "K2": "3 H (1 at 2.69 and 2 at 2.99 Å), 2 F at 2.79 Å and 1 Cl at 2.98 Å [KH₃F₂Cl octahedron, uneven bonds, angles 84 to 92°]", "K3": "3 H (2 at 2.70 and 1 at 2.92 Å), 1 F at 2.83 Å and 2 Cl at 2.99 Å [KH₃FCl₂ octahedron, uneven bonds, angles 84 to 96°]", "H1": "6 K (4 at 2.70 and 2 at 2.92 Å)", "H2": "6 K at 2.69 to 2.99 Å", "Cl": "6 K (2 at 2.98 and 4 at 2.99 Å)", "F": "6 K at 2.70 to 2.83 Å"}, "shortest_distances_of_other_pairs_Å": {"K–K": 3.62}, "lowest_mixture_of_other_formulas": [{"formula": "KH", "space_group": "Fm-3m", "share_of_atoms": 0.5, "formation_energy_eV_per_atom": -0.292, "structure_is_from": "the Materials Project"}, {"formula": "KF", "space_group": "Fm-3m", "share_of_atoms": 0.333, "formation_energy_eV_per_atom": -2.929, "structure_is_from": "the Materials Project"}, {"formula": "KCl", "space_group": "Fm-3m", "share_of_atoms": 0.167, "formation_energy_eV_per_atom": -2.238, "structure_is_from": "the Materials Project"}], "energy_above_that_mixture_meV_per_atom": 31}, "structure": {"cell": {"a": 17.486, "b": 3.997, "c": 8.061, "beta": 103.18}, "sites": [["K", "4i", 0.1712, 0, 0.0727], ["K", "4i", 0.1749, 0, 0.6033], ["K", "4i", 0.4957, 0, 0.2222], ["H", "2a", 0, 0, 0], ["H", "4i", 0.333, 0, 0.6754], ["Cl", "2c", 0, 0, 0.5], ["F", "4i", 0.3298, 0, 0.1577]], "relaxed_in": "r²SCAN", "before_relaxation": {"source": "a calculated one from the Alexandria database", "space_group": "C2/m", "cell": {"a": 17.703, "b": 4.039, "c": 8.168, "beta": 103.09}, "sites": [["K", "4i", 0.1708, 0, 0.0749], ["K", "4i", 0.1749, 0, 0.6009], ["K", "4i", 0.497, 0, 0.2234], ["H", "2a", 0, 0, 0], ["H", "4i", 0.332, 0, 0.6742], ["Cl", "2c", 0, 0, 0.5], ["F", "4i", 0.3296, 0, 0.1575]]}}, "notes_on_the_results": {"notes": ["No moments survive from a start with parallel spins.", "The band gap is indirect, from a point near k = (0.83, 0.39, 0.08) to the zone-boundary point k = (1, 0, −0.5). The least direct gap lies at a point near k = (1.14, 0, −0.44). Here k is in the reciprocal axes of the conventional cell."]}, "run_times": {"relaxation_and_ground_state": ["The learned potential PET-MAD, first guess at the structure, which DFT may not use (12 atoms): 11 s on 4 vCPUs (AMD EPYC).", "r²SCAN single point, 2 runs (12 atoms): 24 s (36 k-points, spin-polarised) and 29 s (160 k-points) on 4 vCPUs (Intel Xeon).", "r²SCAN relaxation (12 atoms, 36 k-points, 4 steps): 20 s on 4 vCPUs (Intel Xeon).", "r²SCAN single point with band energies (12 atoms, 36 k-points, bands at 61 k-points): 10 s on 16 vCPUs (Intel Xeon).", "r²SCAN single point with band energies, 2 runs (12 atoms, 36 k-points): 12 s (bands at 20 k-points) and 14 s (bands at 11 k-points) on 4 vCPUs (Intel Xeon).", "Together these used 10 vCPU-minutes."]}}